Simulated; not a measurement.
{"formula": "KNp(SO4)2", "space_group": "P-1", "property": "relaxed structure and formation energy", "method": {"name": "r²SCAN+U (U = 1 eV on Np)", "program": "dft", "known_error": "On 18 oxides and halides of Np and Pu in our tests, each left out of the fit of its elements' energies, it missed measured formation enthalpies by 0.04 eV per atom on average, but, partly against estimated enthalpies, it put some halides 0.05 to 0.27 too low."}, "notes": ["The values with spin–orbit coupling rest on a further run, with no atom moved and the spins started along c. All the others leave it out.", "The hull is built from a list of measured and predicted phases of these elements, in the same method. Most of those were relaxed by a learned potential and then loosely by DFT, which in a few left the potential's cell as it was.", "The energies of the metals with a U, and of O₂, F₂ and Cl₂, each have a shift that is fitted to measured formation enthalpies.", "A label such as S1 counts that element's sites, in the structure's order.", "The formation energy is relative to bcc K, Np's fitted energy, orthorhombic S₈ and O₂'s fitted energy.", "Our list of phases has no other structure of this formula, so none was compared.", "The moments on neptunium are the spins alone, without the orbital moment, which opposes the spin and is usually as large or larger. The real moments on neptunium, and their order, may be quite different, or they may vanish.", "Neptunium has no stable isotope, so this crystal is radioactive.", "The formation energy isn't corrected for spin–orbit coupling.", "In our tests on NpO₂ and PuO₂, the gap in r²SCAN+U was 0.9 to 1.4 eV too narrow (against the measured gaps in McCleskey et al., J. Appl. Phys. 113, 013515, 2013).", "With spin–orbit coupling a gap in r²SCAN+U is usually too narrow, so it needn't be nearer the real one than the gap without.", "r²SCAN+U can choose the wrong magnetic order, or give one to a crystal that really has none."], "caution": "Some of these results are doubtful; see the notes after them.", "structure": {"cell": {"a": 5.44, "b": 7.008, "c": 8.392, "alpha": 86.29, "beta": 88.02, "gamma": 88.44}, "sites": [["K", "2i", 0.2479, 0.3479, 0.1808], ["Np", "2i", 0.318, 0.1802, 0.697], ["S", "2i", 0.2239, 0.6928, 0.5471], ["S", "2i", 0.2408, 0.8274, 0.0706], ["O", "2i", 0.0153, 0.7158, 0.1039], ["O", "2i", 0.0273, 0.2263, 0.4789], ["O", "2i", 0.2152, 0.549, 0.6823], ["O", "2i", 0.2313, 0.9253, 0.9109], ["O", "2i", 0.269, 0.9611, 0.1988], ["O", "2i", 0.327, 0.6108, 0.401], ["O", "2i", 0.3912, 0.8513, 0.5794], ["O", "2i", 0.4614, 0.6961, 0.0776]], "relaxed_in": "r²SCAN+U (U = 1 eV on Np)", "before_relaxation": {"source": "a measured one from the Crystallography Open Database", "space_group": "P-1", "cell": {"a": 5.412, "b": 6.949, "c": 8.378, "alpha": 86.45, "beta": 88.41, "gamma": 88.55}, "sites": [["K", "2i", 0.2484, 0.3468, 0.1834], ["Np", "2i", 0.3162, 0.1805, 0.6992], ["S", "2i", 0.2239, 0.6941, 0.547], ["S", "2i", 0.2397, 0.8251, 0.0677], ["O", "2i", 0.0142, 0.7131, 0.1027], ["O", "2i", 0.0275, 0.2246, 0.4815], ["O", "2i", 0.2161, 0.5484, 0.6799], ["O", "2i", 0.2277, 0.9188, 0.9078], ["O", "2i", 0.2691, 0.9626, 0.1943], ["O", "2i", 0.3283, 0.6136, 0.4006], ["O", "2i", 0.3922, 0.853, 0.5809], ["O", "2i", 0.4605, 0.6922, 0.0752]]}}, "values": {"formation_energy_eV_per_atom": -2.286, "energy_above_hull_meV_per_atom": 0, "band_gap_eV": 3.02, "gap_is_direct": false, "least_direct_gap_eV": 3.04, "density_g_per_cm3": 4.88, "volume_Å3_per_atom": 13.29, "magnetic_order": "ferromagnetic", "kind_of_order_is_decided_in_this_method": false, "net_moment_μB_per_formula_unit": 4.0, "band_gap_with_spin_orbit_eV": 2.87, "dimensions_of_bonding": 3, "is_polar": false, "nearest_neighbours_Å": {"S–O": 1.47, "Np–O": 2.46, "K–O": 2.67}, "neighbours": {"K": "10 O at 2.67 to 3.29 Å [2 more O at 3.41 to 3.47 Å]", "Np": "9 O at 2.46 to 2.78 Å [1 more O at 3.44 Å]", "S1 and S2": "4 O at 1.47 to 1.50 Å", "O1 and O8": "1 S at 1.48 to 1.49 Å, 1 Np at 2.49 to 2.55 Å and 2 K at 2.67 to 2.89 Å", "O2, O5 and O6": "1 S at 1.48 to 1.49 Å, 1 Np at 2.46 to 2.59 Å and 1 K at 2.70 to 2.83 Å", "O3": "1 S at 1.47 Å, 1 Np at 2.63 Å and 2 K at 2.83 and 3.29 Å", "O4": "1 S at 1.47 Å and 1 Np at 2.49 Å", "O7": "1 S at 1.50 Å, 2 Np at 2.58 and 2.78 Å and 1 K at 3.10 Å"}, "shortest_distances_of_other_pairs_Å": {"K–S": 3.38}, "lowest_mixture_of_other_formulas": [{"formula": "NpO(SO4)", "space_group": "C2/c", "share_of_atoms": 0.486, "formation_energy_eV_per_atom": -2.426, "structure_is_by_analogy": true}, {"formula": "K2S2O7", "space_group": "C2/c", "share_of_atoms": 0.458, "formation_energy_eV_per_atom": -1.902, "structure_is_from": "the Materials Project"}, {"formula": "NpO2", "space_group": "Fm-3m", "share_of_atoms": 0.042, "formation_energy_eV_per_atom": -3.662, "structure_is_from": "the Materials Project"}, {"formula": "S", "share_of_atoms": 0.014}], "energy_above_that_mixture_meV_per_atom": -82}, "measured": ["Measured at 100 K: a = 5.412 Å, b = 6.949 Å, c = 8.378 Å, α = 86.45°, β = 88.41° and γ = 88.55° (Cross et al., Inorganic Chemistry, 2014; COD 4340114). The relaxed volume is 1.5% larger. In the measured cell, the relaxed fractional coordinates put every atom within 0.06 Å of its measured place.", "Measured: volume 13.09 Å³/atom (100 K, diffraction)."], "notes_on_the_results": {"notes": ["DFT reaches this structure both by itself and after a learned potential has taken the relaxation's first steps. No distortion of lower symmetry was looked for, except any that an order of spins or orbitals brings, so the crystal may be unstable against one.", "The lowest orders that were compared lie within 1 meV per magnetic atom of each other, so in this method the crystal would order only below about 10 K, if at all, unless other pairs of spins couple more strongly.", "The magnetic order is undecided, since the lowest states are too close to rank with confidence.", "The gap depends on the order: in r²SCAN+U and on the same k-points, another state, with opposed spins and no net moment, has a gap that is 0.06 eV wider.", "Occupations of the f shells' natural orbitals, out of 1 for each spin, with U = 1 eV on Np: Np, majority 1.00 × 3, 0.99, 0.03 × 2, 0.02 and minority 0.03 × 2, 0.02, 0.01 × 4. These 5f orbitals are found without spin–orbit coupling, which would mix them, so the real states are combinations of them.", "The electrons with a U may settle in several states, and this is the lowest that a search found in this cell.", "The band gap is indirect, from a point near k = (−0.32, 0.5, 0.21) to the zone-boundary point k = (0, 0, 0.5). Both edges of the gap belong to the majority spin. The least direct gap within one spin lies at a point near k = (−0.17, 0.47, 0.05). Here k is in the reciprocal axes of the conventional cell."]}, "run_times": {"relaxation_and_ground_state": ["The learned potential PET-OMat, first guess at the structure, which DFT may not use (24 atoms): 11 s on 4 vCPUs (Intel Xeon).", "r²SCAN+U single point, 25 runs (spin-polarised): from 25 s (24 atoms, 32 k-points, light settings) to 3.4 min (48 atoms, 16 k-points, light settings) on 16 vCPUs, summing to 25 min.", "r²SCAN+U single point, 2 runs (24 atoms, 18 k-points, spin-polarised, light settings): 36 to 47 s each on 4 vCPUs (AMD EPYC).", "r²SCAN+U search for the lowest filling of the orbitals, 3 runs (24 atoms, spin-polarised, light settings): from 38 s (8 k-points) to 1.9 min (12 k-points) on 4 vCPUs (AMD EPYC), summing to 3.2 min.", "r²SCAN+U relaxation, 3 runs (24 atoms, spin-polarised): from 69 s (32 k-points, 2 steps) to 7.5 min (36 k-points, 17 steps) on 16 vCPUs (AMD EPYC), summing to 10 min.", "r²SCAN+U single point with band energies, 3 runs (24 atoms, spin-polarised): from 30 s (24 k-points, bands at 18 k-points) to 83 s (120 k-points, bands at 115 k-points) on 16 vCPUs (AMD EPYC), summing to 3.2 min.", "r²SCAN+U+SOC single point with band energies, 2 runs (24 atoms, 24 k-points): 3.2 min (bands at 18 k-points) and 25 min (with a search for the band edges over many further k-points) on 16 vCPUs (AMD EPYC).", "Together these used 18 vCPU-hours."]}}